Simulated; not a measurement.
{"formula": "C9H7AgBF4N7", "space_group": "P2_1/m", "property": "effective masses", "method": {"name": "r²SCAN+rVV10 without spin–orbit coupling or phonons, as the bare bands' conductivity masses, averaged over each edge's carriers at 300 K", "program": "The DFT code and BoltzTraP2 26.3.1"}, "notes": ["A carrier's mass is the harmonic mean over directions.", "The distance to the next band is the least at one k-point, among the states within 0.1 eV of the edge.", "Values are capped at 50 mₑ. A heavier mass is only rough, and the interpolation's noise can make it far too light.", "Coordinates of k are in the reciprocal axes of the conventional cell.", "The remaining notes are on the crystal's structure and ground state.", "r²SCAN+rVV10 puts Cu's and Ag's filled d levels too high, so such a compound's gap is typically 0.6 to 1.1 eV too narrow, and can close."], "caution": "Some of these results are doubtful; see the notes after them.", "structure": {"cell": {"a": 5.572, "b": 14.155, "c": 7.602, "beta": 92.92}, "sites": [["Ag", "2a", 0, 0, 0], ["B", "2e", 0.0495, 0.25, 0.4301], ["C", "2e", 0.0365, 0.25, 0.9752], ["C", "4f", 0.3313, 0.1717, 0.8508], ["C", "4f", 0.3304, 0.0181, 0.3132], ["C", "4f", 0.3587, 0.5768, 0.2865], ["C", "4f", 0.4673, 0.5608, 0.759], ["N", "2e", 0.4478, 0.25, 0.8111], ["N", "4f", 0.1274, 0.1667, 0.9343], ["N", "4f", 0.3255, 0.0028, 0.8278], ["N", "4f", 0.4339, 0.0875, 0.7999], ["H", "2e", 0.8749, 0.25, 0.0483], ["H", "4f", 0.1907, 0.0529, 0.3819], ["H", "4f", 0.2542, 0.6366, 0.3246], ["H", "4f", 0.4184, 0.6346, 0.7592], ["F", "2e", 0.2371, 0.25, 0.3154], ["F", "2e", 0.8272, 0.25, 0.3342], ["F", "4f", 0.0639, 0.1692, 0.5377]], "relaxed_in": "r²SCAN+rVV10", "starting_structure": "a measured one from the Crystallography Open Database"}, "values": {"electron_mass_mₑ": 4.4, "electron_masses_by_direction_mₑ": {"at 7° from a": 2.3, "at 7° from the normal to the ab plane": 4.7, "along b": 23}, "electron_density_of_states_mass_mₑ": 5.9, "effective_density_of_conduction_states_at_300_K_per_cm3": 3.6e+20, "conduction_bottom_at": "zone-boundary point k = (0.5, 0, −0.5)", "distance_to_the_next_conduction_band_eV": 0.0, "hole_mass_mₑ": 4.2, "hole_masses_by_direction_mₑ": {"along b": 1.5, "at 6° from [101]": "over 50", "at 12° from [10−1]": "over 50"}, "hole_density_of_states_mass_mₑ": 8.5, "effective_density_of_valence_states_at_300_K_per_cm3": 6.2e+20, "valence_top_at": "zone-boundary point k = (0, 0, 0.5)", "distance_to_the_next_valence_band_eV": 0.02}, "ground_state": {"method": "r²SCAN+rVV10", "program": "dft", "energy_above_hull_meV_per_atom": 246, "magnetic_order": "none"}, "notes_on_the_results": {"notes": ["Holes, whose edge lies at the zone-boundary point k = (0, 0, 0.5): 1.46 mₑ along b, 77 at 6° from [101] and 110 at 12° from [10−1], with a harmonic mean of 4.24. Their density-of-states mass, with all bands and valleys, is 8.50 mₑ. At the edge's own wavevector, the next band lies 0.19 eV lower. Among the states within 0.1 eV of the edge, that vertical distance falls to about 0.02 eV."], "on_the_method": {"known_error": "We have no test on bands as narrow as its electrons' and holes', whose masses depend strongly on the functional, and whose real carriers often hop as small polarons."}}, "run_times": {"this_property": ["r²SCAN+rVV10 single point with band energies, 6 runs (58 atoms, 16 k-points): from 12 s (bands at 1 k-point) to 91 s (bands at 320 k-points) on 16 vCPUs (AMD EPYC), summing to 4.5 min.", "BoltzTraP2, band interpolation and Boltzmann transport (58 atoms, 6 bands, 498 irreducible k-points): 5 s on 4 vCPUs (AMD EPYC).", "Together these used 72 vCPU-minutes."]}}